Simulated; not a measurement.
{"formula": "C14H12CuN6NiO2", "space_group": "C2/c", "property": "orbital make-up of the electronic states", "method": {"name": "r²SCAN+rVV10, with Löwdin's projections of the states", "program": "our DFT code", "known_error": "In our tests on 61 crystals, our DFT code and VASP agreed within 0.05 eV on a centre and 1 point on a share nine times in ten, but another choice of orbitals often changes a share by 10 to 60% of itself, and typically moves a centre by 0.1 eV, or by 0.3 for an early metal's d and 0.7 for a metal's p."}, "notes": ["Our DFT code projects the states on free atoms' orbitals, made orthogonal by Löwdin's method, and our own script averages over energy, so counts and shares are approximate.", "A shell's centre is the mean energy of the middle 80% of its filled states, over all its element's atoms, and its marks are the means around their 10% and 90% points. Its count includes its share of the bonds, so a formally empty shell has one too.", "What a shell has below the lowest energy that is counted, as in the 2s bands of N, O and F, is left out, so its count can be short.", "Energies are from the valence-band top, and states are counted down to −12 eV. A shell may have gaps between its marks, so its centre is a mean and needn't be a level. Weight in a distant band can pull a mark far out, and the centre too.", "The shares of the highest filled and the lowest empty state are means over any states that are degenerate with them. Those within 0.3 eV can differ, since a flatter band nearby can outweigh that state.", "The rest of the states lies in shells that aren't named, such as most elements' outer s, or in no orbital, as between the atoms. Most metals' empty p shells aren't projected on, so their neighbours' counts and shares take in part of that weight.", "The remaining notes are on the crystal's structure and ground state.", "r²SCAN binds monovalent Cu in oxides too weakly against divalent Cu and the metal, by about 0.1 eV for each Cu atom in our test against measurement. So it makes Cu₂O unstable against CuO and Cu, though the real one is stable.", "Without a U, the gap in r²SCAN+rVV10 of a compound with moments on an open d shell can be several times too narrow.", "r²SCAN+rVV10 can choose the wrong magnetic order, or give one to a crystal that really has none."], "caution": "The crystal's structure or ground state is in some doubt; see the notes after the results.", "structure": {"cell": {"a": 14.635, "b": 14.779, "c": 7.195, "beta": 109.42}, "sites": [["Cu", "4c", 0.25, 0.25, 0], ["Ni", "4e", 0, 0.5166, 0.25], ["C", "8f", 0.0239, 0.1261, 0.5244], ["C", "8f", 0.0352, 0.0331, 0.5598], ["C", "8f", 0.0897, 0.1856, 0.6468], ["C", "8f", 0.0891, 0.3949, 0.8588], ["C", "8f", 0.0918, 0.4294, 0.3581], ["C", "8f", 0.1167, 0.0055, 0.7148], ["C", "8f", 0.1781, 0.0692, 0.8325], ["O", "8f", 0.1928, 0.2036, 0.2656], ["N", "8f", 0.1453, 0.3379, 0.9222], ["N", "8f", 0.1516, 0.3753, 0.4242], ["N", "8f", 0.1645, 0.1585, 0.8027], ["H", "8f", 0.0366, 0.154, 0.0934], ["H", "8f", 0.0817, 0.2577, 0.6213], ["H", "8f", 0.1328, 0.0653, 0.2491], ["H", "8f", 0.177, 0.2611, 0.3141], ["H", "8f", 0.2395, 0.0483, 0.9565], ["H", "8f", 0.2461, 0.1781, 0.3744]], "relaxed_in": "r²SCAN+rVV10", "starting_structure": "a measured one from the Crystallography Open Database"}, "values": {"filled_shells": {"Cu 3d": {"electrons_per_atom": 9.2, "centre_eV": -2.27, "lower_mark_eV": -4.7, "upper_mark_eV": -0.6}, "Ni 3d": {"electrons_per_atom": 8.6, "centre_eV": -1.61, "lower_mark_eV": -5.2, "upper_mark_eV": -0.4}, "C 2p": {"electrons_per_atom": 2.7, "centre_eV": -4.8, "lower_mark_eV": -9.0, "upper_mark_eV": -1.7}, "O 2p": {"electrons_per_atom": 5.0, "centre_eV": -4.27, "lower_mark_eV": -8.0, "upper_mark_eV": -1.7}, "N 2p": {"electrons_per_atom": 3.7, "centre_eV": -4.08, "lower_mark_eV": -8.0, "upper_mark_eV": -1.7}, "H 1s": {"electrons_per_atom": 0.6, "centre_eV": -6.46, "lower_mark_eV": -9.8, "upper_mark_eV": -3.5}}, "shares_within_0.3_eV_of_the_valence_band_top_percent": {"Ni 3d": 39, "Cu 3d": 35, "O 2p": 13, "N 2p": 4, "C 2p": 2, "the rest": 7}, "shares_within_0.3_eV_of_the_conduction_band_bottom_percent": {"Cu 3d": 60, "N 2p": 20, "C 2p": 3, "H 1s": 2, "Ni 3d": 1, "the rest": 14}, "shares_of_the_highest_filled_state_percent": {"Ni 3d": 83, "Cu 3d": 3, "C 2p": 3, "N 2p": 2, "O 2p": 1, "the rest": 8}, "shares_of_the_lowest_empty_state_percent": {"Cu 3d": 60, "N 2p": 19, "C 2p": 3, "H 1s": 2, "Ni 3d": 2, "the rest": 15}, "other_spins_edge_below_the_valence_band_top_eV": 0.0, "other_spins_edge_above_the_conduction_band_bottom_eV": 0.64, "top_and_bottom_have_opposite_spins": true}, "ground_state": {"method": "r²SCAN+rVV10", "program": "our DFT code", "energy_above_hull_meV_per_atom": 246, "magnetic_order": "ferromagnetic", "kind_of_order_is_decided_in_this_method": false}, "notes_on_the_results": {"notes": ["The remaining notes are on the crystal's structure and ground state.", "Its volume ends 5% smaller than in the measured structure from which it began.", "The magnetic order is undecided, since the lowest states are too close to rank with confidence."]}, "run_times": {"this_property": ["Our DFT code, r²SCAN+rVV10 single point with density of states (72 atoms, 36 k-points, 288-point k-mesh for the density of states, spin-polarised): 6.0 min on 16 vCPUs (AMD EPYC)."]}}